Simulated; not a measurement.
{"formula": "Nd2Cu2Cd", "space_group": "Cmmm", "property": "orbital make-up of the electronic states", "method": {"name": "r²SCAN, with Löwdin's projections of the states", "program": "our DFT code", "known_error": "In our tests on 61 crystals, our DFT code and VASP agreed within 0.05 eV on a centre and 1 point on a share nine times in ten, but another choice of orbitals often changes a share by 10 to 60% of itself, and typically moves a centre by 0.1 eV, or by 0.3 for an early metal's d and 0.7 for a metal's p."}, "notes": ["Our DFT code projects the states on free atoms' orbitals, made orthogonal by Löwdin's method, and our own script averages over energy, so counts and shares are approximate.", "A shell's centre is the mean energy of the middle 80% of its filled states, over all its element's atoms, and its marks are the means around their 10% and 90% points. Its count includes its share of the bonds, so a formally empty shell has one too.", "In our tests against measurement (in arXiv:1505.05245 and arXiv:2007.11150), r²SCAN put the d states of Zn and Cd 1.6 to 3.2 eV too high.", "Energies are from the Fermi level, and states are counted down to −12 eV, or −17 for Nd 5d and Cd 4d. A shell may have gaps between its marks, so its centre is a mean and needn't be a level. Weight in a distant band can pull a mark far out, and the centre too.", "Densities of states are of both spins, and are converged to about 5%, except beside narrow peaks and in dips. Those at the Fermi level are averaged over about 0.1 eV, so beside a steep edge they take in its tail.", "The rest of the states lies in shells that aren't named, such as most elements' outer s, or in no orbital, as between the atoms. Most metals' empty p shells aren't projected on, so their neighbours' counts and shares take in part of that weight.", "The d shell of Nd is wide enough to take in part of the neighbours' states, so its weight in the filled states and at the Fermi level can be too high.", "The remaining notes are on the crystal's structure and ground state.", "Nd is calculated as trivalent, with its 4f electrons held in the core, so their moment and levels are left out. Its PAW file is pslibrary's, regenerated with an added f projector that was set by agreement with VASP."], "structure": {"cell": {"a": 4.236, "b": 14.485, "c": 3.739}, "sites": [["Nd", "4i", 0, 0.1326, 0], ["Cu", "4j", 0, 0.2969, 0.5], ["Cd", "2c", 0.5, 0, 0.5]], "relaxed_in": "r²SCAN", "starting_structure": "a calculated one from the Materials Project"}, "values": {"filled_shells": {"Nd 5d": {"electrons_per_atom": 2.5, "centre_eV": -1.93, "lower_mark_eV": -4.5, "upper_mark_eV": -0.2}, "Cu 3d": {"electrons_per_atom": 9.7, "centre_eV": -3.37, "lower_mark_eV": -4.0, "upper_mark_eV": -2.7}, "Cd 4d": {"electrons_per_atom": 9.9, "centre_eV": -8.89, "lower_mark_eV": -9.0, "upper_mark_eV": -8.8}}, "states_at_the_fermi_level_per_eV_per_atom": 0.79, "mean_states_per_eV_per_atom_in_ranges_from_the_fermi_level": {"−1.5 to 0 eV": 0.57, "−0.3 to 0 eV": 0.64, "0 to 0.3 eV": 0.99, "0 to 1.5 eV": 0.76}, "shares_at_the_fermi_level_percent": {"Nd 5d": 68, "Cu 3d": 3, "the rest": 29}, "states_at_the_fermi_level_per_eV_per_atom_of_its_element": {"Nd 5d": 1.34, "Cu 3d": 0.065, "Cd 4d": 0.013}}, "ground_state": {"method": "r²SCAN", "program": "our DFT code", "energy_above_hull_meV_per_atom": 0, "magnetic_order_without_4f_moments": "none"}, "notes_on_the_results": {"notes": ["Within 1.5 eV of the Fermi level the density of states, per eV and atom and averaged over about 0.1 eV, is highest (1.25) at +0.40 eV. It stays above half of that from −0.18 to +0.88 eV. Within 1.5 eV of the Fermi level it is lowest (0.32) at the lower end of that range."]}, "run_times": {"this_property": ["Our DFT code, r²SCAN single point with density of states (5 atoms, 810 k-points, 4,608-point k-mesh for the density of states): 24 s on 16 vCPUs (AMD EPYC)."]}}